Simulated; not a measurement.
{"formula": "Rb6NpO6", "space_group": "R-3", "property": "magnetic ordering temperature, exchange couplings and magnons", "method": {"name": "r²SCAN+U (U = 1 eV on Np) fit to collinear orders' energies, with a classical Monte Carlo", "program": "The DFT code and UppASD 6.0.2", "known_error": "Our tests had too few crystals with such spins to give its error."}, "notes": ["These values belong to the calculated collinear order, which may well not be the real one, and another order would have others.", "The couplings are from the energies of collinear orders, with the relaxed crystal held. 6 runs were made, in cells of up to 26 atoms. The k-meshes have 24 to 27 points.", "The remaining notes are on the crystal's structure and ground state.", "The ground state's moments on neptunium are the spins alone, without the orbital moments that spin–orbit coupling brings. The real moments on neptunium, and their order, may be quite different, or they may vanish.", "With spin–orbit coupling a gap in r²SCAN+U is usually too narrow, so it needn't be nearer the real one than the gap without.", "r²SCAN+U can choose the wrong magnetic order, or give one to a crystal that really has none."], "caution": "The crystal's structure or ground state is in some doubt; see the notes after the results.", "structure": {"cell": {"a": 10.47, "c": 8.865}, "sites": [["Rb", "18f", 0.0473, 0.2549, 0.6666], ["Np", "3a", 0, 0, 0], ["O", "18f", 0.0346, 0.1787, 0.1367]], "relaxed_in": "r²SCAN+U (U = 1 eV on Np)", "starting_structure": "a guess, made by putting other elements into another crystal's structure, and relaxing or resizing it with learned potentials"}, "values": {"curie_temperature_K": null}, "ground_state": {"method": "r²SCAN+U", "program": "dft", "energy_above_hull_meV_per_atom": 0, "magnetic_order": "ferromagnetic", "kind_of_order_is_decided_in_this_method": false}, "notes_on_the_results": {"notes": ["Because of the f moments of Np, none of the figures below is given as a value.", "They are fitted to E = −Σ J e·e over pairs of unit vectors, so a positive J favours parallel spins. There are 3 couplings, out to 8.9 Å, which take in those of longer bonds. They have as many terms as there are energies, so nothing tests the fit. The spins are Np 1.0 μB, by the orders' net moments. Spin–orbit coupling is left out, and the functional describes the f moments of Np badly, so what follows may be far from the truth.", "No coupling reaches 0.01 meV, so its spins are as good as free, and there are no values.", "The remaining notes are on the crystal's structure and ground state.", "The magnetic order is undecided, since the lowest states are too close to rank with confidence."]}, "run_times": {"this_property": ["r²SCAN+U single point, 6 runs (26 atoms, spin-polarised): from 8 s (3×3×3 k-mesh) to 55 s (24 k-points) on 16 vCPUs, summing to 3.3 min."]}}